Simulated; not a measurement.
{"material": "amorphous SiO₂/largely crystalline HfO₂ with an oxide layer of 75% B and 25% Pm", "family": "dipole layers between amorphous silica and largely crystalline hafnia", "design": {"dopant": "B", "codopant": "Pm", "share": 25}, "added_cations_1e14_per_cm2": {"B": 5.44, "Pm": 1.81}, "method": "Learned potentials made this structure. NEP89 quenched the two films, and PET-MAD relaxed them, and then, with every mass set to 25 u, melted the middle of the stack at 5000 K, held it at 3200 K for 4.5 ps, cooled it to 1400 K in 9 ps and then to 100 K, and relaxed it. r²SCAN in our DFT code at 500 eV (PAW, Γ point, dipole correction) then relaxed it for up to 12 steps, towards 0.12 eV/Å. Atoms tagged 0 stayed where the potentials put them, and those tagged 2 moved as one body. The undoped stacks' and crystalline oxides' values were calculated beforehand in our DFT code, with the same PAW files. A threshold shift is the vacuum step of a blank, which is the same stack with a layer of HfO₂, less this stack's. The learned potential is poor for open 4f shells, so it melted La in place of Pm, and only the DFT relaxation tells the two apart. There Pm is trivalent, with its 4f electrons held in the core, so their levels are left out of the gap.", "check_against_measurements": "This method missed its check: for six elements, differences between mean shifts were 0.32 V off, where 0.25 was allowed and predicting no change gives 0.44. That supports a large change's direction, and not its size. The other quantities are unchecked. No measured shift was compared for B. No measured shift was compared for Pm.", "limits": "There is no silicon channel, gate metal or fixed charge, and the layer was put at the interface by hand. The potentials have no explicit long-range electrostatics. PET-MAD's energies favour large dipoles more than r²SCAN's do, so it probably exaggerates differences between layers. The slab's free faces can set its gap. The melt's height is fixed by an assumed volume for each oxide, which the added thickness mostly repeats.", "note": "This is one small glass. Its step scatters from glass to glass by 0.6 to 1.2 V, depending on the layer, so only the mean of many is a prediction. A state's shares are as our DFT code divides it among the atoms, and another division would give other shares.", "caution": "Some of these results are doubtful; see the notes after them.", "zero_of_the_shifts": "The blank only adds HfO₂ to HfO₂, which should shift nothing, yet its vacuum step lies 0.26 ± 0.05 V from that of the stack with no layer, for an unknown cause. So the zero of these shifts is unsure by about that much, and those from the blank were mostly more negative than the measured ones.", "threshold_shift_of_all_cells_V": {"mean": -0.311, "standard_error": 0.077, "cells": 128, "mean_from_the_stack_with_no_layer": -0.047}, "r2SCAN": {"vacuum_step_hafnia_less_silica_eV": -2.157, "slab_gap_eV": 3.249, "highest_filled_state_shares": {"O": 0.95, "Si": 0.02, "Hf": 0.0, "B": 0.01, "Pm": 0.01}, "lowest_empty_state_shares": {"O": 0.4, "Si": 0.0, "Hf": 0.6, "B": 0.0, "Pm": 0.0}, "threshold_shift_V": 0.302, "largest_force_left_eV_per_angstrom": 0.116, "dopants": {"B": {"effective_coordination_number": 2.92, "oxygen_bond_angstrom": 1.371, "share_of_its_oxygens_on_Si": 0.4, "share_of_its_oxygens_on_Hf": 0.47}, "Pm": {"effective_coordination_number": 4.48, "oxygen_bond_angstrom": 2.324, "share_of_its_oxygens_on_Si": 0.7, "share_of_its_oxygens_on_Hf": 0.1}}, "Si_O_Si_bridges": 42, "oxygens_on_one_Si": 12, "O_O_bonds": 0}, "structure_from_the_learned_potentials": {"cell_angstrom": [10.5, 10.5, 29.0], "elements": "O O O O O O O O O O Si O O Si O Si O Si Si Si O O Si O Si Si O O O O O O O O O Si Si Si Si O O O O Si Si Si Si O O O O O O Si O Si Si Si O Si Si O O O Si O O O O O O O Hf O O Hf O O O Hf Hf O Hf O Hf Hf Hf Hf O Hf O O Hf O O O Hf Hf Hf O O O O O O O O O O O O Hf Hf O Hf Hf O O O Hf O O Hf O O O O O Hf O O O O O O Hf O O Hf O O O O Hf B O O O O Pm B B Pm B O O O B B O O O O O", "tags": "00000010100110011001011100111000000101111111001101010010101110101011111111121122221111221121212211222221111222121122121111112121212212212211222211111111111111111111", "positions_angstrom": [[5.554, 1.892, 6.281], [6.562, 4.452, 5.773], [10.26, 9.547, 7.718], [0.335, 1.472, 8.837], [4.855, 10.169, 7.645], [3.696, 0.195, 5.305], [9.284, 2.364, 11.117], [0.95, 10.071, 5.392], [0.196, 9.728, 13.15], [6.982, 8.707, 7.746], [5.445, 3.518, 6.575], [3.379, 7.745, 13.98], [4.252, 0.618, 11.53], [2.313, 3.588, 6.209], [0.058, 5.784, 7.984], [4.277, 6.292, 9.466], [3.935, 3.202, 11.864], [0.138, 5.9, 6.369], [1.889, 1.726, 8.441], [4.496, 6.615, 14.31], [4.656, 7.613, 8.55], [2.924, 5.459, 8.824], [2.208, 7.002, 11.378], [9.564, 4.896, 11.952], [2.177, 0.62, 5.765], [10.296, 10.442, 9.047], [10.203, 6.141, 14.247], [1.954, 1.47, 12.25], [4.55, 5.461, 13.112], [8.821, 9.131, 5.688], [3.919, 3.954, 6.117], [5.776, 3.847, 8.165], [0.394, 7.495, 6.02], [2.238, 0.575, 7.373], [6.264, 9.827, 5.505], [5.729, 0.143, 11.153], [7.304, 8.705, 6.133], [3.169, 1.841, 11.327], [1.231, 5.471, 9.131], [1.526, 6.003, 12.488], [8.737, 0.355, 9.408], [8.126, 4.176, 9.848], [1.919, 8.529, 11.806], [4.206, 3.907, 13.3], [7.601, 5.665, 6.215], [6.919, 4.729, 8.969], [8.339, 1.08, 10.797], [8.022, 8.014, 16.134], [7.612, 5.646, 7.838], [5.736, 5.589, 9.781], [9.173, 5.46, 5.768], [8.003, 8.874, 13.678], [2.057, 3.175, 7.756], [10.387, 9.056, 6.176], [0.286, 9.647, 10.337], [5.102, 0.3, 6.161], [7.062, 8.348, 14.887], [5.566, 8.991, 8.511], [3.727, 6.786, 10.917], [0.276, 8.916, 11.796], [9.53, 3.912, 10.675], [7.103, 7.134, 5.678], [6.036, 7.163, 14.486], [1.957, 2.213, 5.342], [10.337, 6.133, 12.668], [1.336, 4.87, 5.859], [5.754, 9.515, 10.003], [9.925, 7.523, 11.884], [6.728, 1.376, 10.754], [1.232, 6.772, 10.079], [2.86, 1.812, 9.727], [6.276, 9.91, 12.487], [5.114, 2.805, 18.144], [8.519, 10.464, 11.984], [8.387, 6.576, 19.737], [1.336, 7.224, 22.163], [4.231, 3.152, 16.198], [1.943, 3.84, 16.514], [8.336, 5.858, 23.639], [10.086, 4.558, 23.268], [4.838, 1.974, 22.166], [4.838, 5.855, 23.635], [10.238, 5.628, 19.406], [9.771, 3.982, 18.323], [1.195, 2.841, 18.215], [8.2, 8.135, 18.087], [6.584, 9.807, 23.265], [6.589, 4.562, 23.266], [8.97, 2.178, 15.859], [6.616, 0.191, 19.617], [6.585, 8.335, 21.873], [4.593, 4.521, 19.1], [1.335, 1.973, 22.167], [1.289, 6.975, 20.046], [1.335, 8.664, 23.688], [8.334, 0.605, 23.642], [4.855, 8.201, 18.436], [9.998, 0.186, 19.588], [10.084, 9.809, 23.266], [3.087, 3.084, 21.881], [10.086, 3.085, 21.88], [8.333, 8.664, 23.685], [4.84, 3.415, 23.692], [3.118, 9.649, 17.978], [1.322, 1.748, 20.03], [4.819, 6.894, 20.094], [3.111, 1.98, 18.196], [4.833, 0.605, 23.638], [10.086, 8.334, 21.876], [3.086, 8.336, 21.876], [4.909, 1.733, 19.999], [8.336, 7.223, 22.16], [3.054, 5.725, 19.611], [8.294, 9.506, 19.84], [4.835, 7.223, 22.161], [3.087, 4.558, 23.268], [8.357, 1.617, 19.896], [1.337, 5.854, 23.636], [4.426, 8.469, 16.412], [6.456, 5.552, 19.554], [3.039, 7.043, 18.153], [7.036, 3.823, 18.87], [1.291, 8.333, 18.284], [1.358, 9.728, 19.767], [8.337, 3.416, 23.692], [6.547, 9.29, 18.079], [10.083, 5.806, 21.68], [6.586, 1.368, 17.986], [8.336, 1.972, 22.168], [6.469, 3.3, 16.443], [1.335, 3.412, 23.695], [3.078, 0.557, 21.681], [5.484, 3.267, 14.156], [3.086, 5.808, 21.681], [10.082, 0.556, 21.682], [3.09, 0.484, 19.593], [4.836, 8.663, 23.689], [6.583, 0.557, 21.681], [8.313, 2.559, 17.837], [4.776, 9.669, 19.86], [1.333, 0.604, 23.64], [6.588, 5.807, 21.678], [6.589, 3.086, 21.878], [3.084, 9.81, 23.266], [2.993, 3.616, 15.664], [6.402, 6.81, 18.071], [3.876, 5.788, 15.568], [0.462, 4.204, 9.894], [0.732, 1.229, 15.252], [1.657, 6.406, 15.347], [4.893, 9.575, 15.689], [10.093, 1.668, 15.506], [2.222, 10.266, 13.712], [7.616, 9.751, 12.725], [1.883, 8.748, 16.248], [6.107, 9.7, 15.197], [1.528, 4.443, 19.413], [3.117, 9.341, 16.565], [5.505, 3.269, 15.509], [2.89, 3.655, 14.295], [0.036, 6.721, 17.796], [10.167, 1.479, 18.028], [9.977, 9.232, 18.056], [3.772, 10.404, 15.709]]}, "structure_after_r2SCAN": {"cell_angstrom": [10.5, 10.5, 29.0], "elements": "O O O O O O O O O O Si O O Si O Si O Si Si Si O O Si O Si Si O O O O O O O O O Si Si Si Si O O O O Si Si Si Si O O O O O O Si O Si Si Si O Si Si O O O Si O O O O O O O Hf O O Hf O O O Hf Hf O Hf O Hf Hf Hf Hf O Hf O O Hf O O O Hf Hf Hf O O O O O O O O O O O O Hf Hf O Hf Hf O O O Hf O O Hf O O O O O Hf O O O O O O Hf O O Hf O O O O Hf B O O O O Pm B B Pm B O O O B B O O O O O", "tags": "00000010100110011001011100111000000101111111001101010010101110101011111111121122221111221121212211222221111222121122121111112121212212212211222211111111111111111111", "positions_angstrom": [[5.554, 1.892, 6.281], [6.562, 4.452, 5.773], [10.26, 9.547, 7.718], [0.335, 1.472, 8.837], [4.855, 10.169, 7.645], [3.696, 0.195, 5.305], [9.291, 2.39, 11.12], [0.95, 10.071, 5.392], [0.234, 9.769, 13.176], [6.982, 8.707, 7.746], [5.445, 3.518, 6.575], [3.541, 7.617, 13.951], [4.271, 0.589, 11.564], [2.313, 3.588, 6.209], [0.058, 5.784, 7.984], [4.281, 6.299, 9.471], [4.018, 3.172, 11.86], [0.138, 5.9, 6.369], [1.889, 1.726, 8.441], [4.696, 6.52, 14.31], [4.656, 7.613, 8.55], [2.914, 5.479, 8.845], [2.232, 7.033, 11.387], [9.59, 4.929, 11.979], [2.177, 0.62, 5.765], [10.296, 10.442, 9.047], [10.303, 6.15, 14.3], [1.996, 1.515, 12.27], [4.757, 5.388, 13.098], [8.821, 9.131, 5.688], [3.919, 3.954, 6.117], [5.776, 3.847, 8.165], [0.394, 7.495, 6.02], [2.238, 0.575, 7.373], [6.264, 9.827, 5.505], [5.754, 0.121, 11.168], [7.304, 8.705, 6.133], [3.214, 1.833, 11.322], [1.226, 5.498, 9.144], [1.572, 6.038, 12.525], [8.744, 0.358, 9.427], [8.129, 4.205, 9.868], [1.954, 8.559, 11.854], [4.333, 3.854, 13.294], [7.601, 5.665, 6.215], [6.919, 4.729, 8.969], [8.357, 1.095, 10.812], [8.125, 8.056, 16.165], [7.612, 5.646, 7.838], [5.735, 5.589, 9.779], [9.173, 5.46, 5.768], [8.085, 8.887, 13.685], [2.057, 3.175, 7.756], [10.387, 9.056, 6.176], [0.309, 9.652, 10.345], [5.102, 0.3, 6.161], [7.174, 8.354, 14.908], [5.566, 8.991, 8.511], [3.746, 6.794, 10.931], [0.3, 8.952, 11.824], [9.531, 3.946, 10.695], [7.103, 7.134, 5.678], [6.204, 7.12, 14.51], [1.957, 2.213, 5.342], [10.364, 6.153, 12.72], [1.336, 4.87, 5.859], [5.758, 9.514, 10.004], [9.97, 7.55, 11.942], [6.741, 1.37, 10.79], [1.235, 6.795, 10.109], [2.865, 1.796, 9.734], [6.33, 9.871, 12.481], [5.224, 2.747, 18.157], [8.566, 10.487, 12.0], [8.449, 6.504, 19.866], [1.436, 7.114, 22.172], [4.333, 3.087, 16.206], [2.065, 3.83, 16.523], [8.436, 5.748, 23.647], [10.186, 4.449, 23.276], [4.938, 1.865, 22.174], [4.938, 5.746, 23.644], [10.294, 5.549, 19.475], [9.842, 3.944, 18.356], [1.312, 2.81, 18.201], [8.406, 8.06, 18.107], [6.684, 9.698, 23.274], [6.689, 4.452, 23.274], [9.124, 2.172, 15.833], [6.734, 0.11, 19.61], [6.684, 8.225, 21.882], [4.682, 4.462, 19.093], [1.435, 1.863, 22.176], [1.38, 6.892, 20.051], [1.435, 8.554, 23.697], [8.434, 0.496, 23.651], [4.986, 8.126, 18.411], [10.121, 0.167, 19.572], [10.184, 9.7, 23.274], [3.187, 2.975, 21.89], [10.186, 2.975, 21.888], [8.433, 8.555, 23.694], [4.939, 3.305, 23.701], [3.139, 9.614, 17.911], [1.408, 1.669, 20.026], [4.92, 6.829, 20.093], [3.209, 1.923, 18.211], [4.932, 0.496, 23.646], [10.186, 8.225, 21.884], [3.186, 8.226, 21.884], [5.016, 1.653, 20.003], [8.435, 7.113, 22.169], [3.152, 5.667, 19.606], [8.44, 9.437, 19.838], [4.935, 7.114, 22.17], [3.187, 4.449, 23.276], [8.464, 1.547, 19.922], [1.437, 5.744, 23.645], [4.5, 8.412, 16.414], [6.552, 5.492, 19.56], [3.122, 6.99, 18.169], [7.116, 3.759, 18.868], [1.35, 8.267, 18.288], [1.465, 9.639, 19.778], [8.437, 3.306, 23.701], [6.672, 9.209, 18.118], [10.183, 5.696, 21.689], [6.713, 1.306, 18.0], [8.436, 1.863, 22.176], [6.577, 3.213, 16.435], [1.435, 3.303, 23.704], [3.178, 0.447, 21.69], [5.574, 3.153, 14.157], [3.186, 5.698, 21.69], [10.182, 0.447, 21.691], [3.182, 0.398, 19.57], [4.936, 8.554, 23.698], [6.683, 0.448, 21.69], [8.407, 2.536, 17.801], [4.847, 9.598, 19.82], [1.433, 0.495, 23.648], [6.688, 5.698, 21.687], [6.689, 2.976, 21.887], [3.184, 9.701, 23.275], [3.122, 3.618, 15.678], [6.541, 6.741, 18.081], [4.079, 5.704, 15.572], [0.462, 4.234, 9.914], [0.882, 1.182, 15.273], [1.901, 6.42, 15.108], [4.921, 9.49, 15.631], [10.237, 1.63, 15.504], [2.229, 10.355, 13.666], [7.671, 9.75, 12.728], [1.956, 8.545, 16.223], [6.152, 9.661, 15.194], [1.616, 4.397, 19.402], [3.158, 9.221, 16.519], [5.602, 3.183, 15.51], [3.009, 3.672, 14.301], [-0.14, 6.787, 17.95], [10.27, 1.47, 18.012], [10.108, 9.286, 18.012], [3.752, 10.25, 15.581]]}, "notes_on_the_results": {"known_limit": "Where our DFT code holds a lanthanide's 4f shell in the core, it uses pslibrary's PAW files with an added f projector. That projector was set by agreement with VASP, so a repeat in VASP isn't wholly independent. "}, "run_times": ["melt and quench of 2 cells with the learned potential PET-MAD, 64 runs (164 atoms): 3,337 to 7,454 s each on 4 vCPUs (AMD EPYC).", "r²SCAN relaxation in our DFT code, 128 runs (164 atoms): 127 to 736 s each on 16 vCPUs (AMD EPYC, Intel Xeon).", "HSE06 single point in our DFT code, 4 runs (164 atoms): 388 to 731 s each on 16 vCPUs (AMD EPYC, Intel Xeon)."]}